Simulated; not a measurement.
{"formula": "GdRh3B2", "space_group": "P6/mmm", "property": "magnetic ground state among collinear orders", "method": {"name": "r²SCAN", "program": "dft", "known_error": "On compounds whose moments are Gd's in our tests, it told rightly whether a magnet has a net moment or is an antiferromagnet in 74 of 88, and gave a net moment to 14 of the 68 antiferromagnets. Its competing phases and elements may have used one too. Put on one zero, their energies agreed within 0.13 meV per atom in nine of ten, but about one magnetic run in fifty ended in another state."}, "notes": ["The moments are spins alone, and a site's is that within a sphere whose radius is about 0.4 of its atom's shortest bond.", "r²SCAN can choose the wrong magnetic order in a metal."], "caution": "Some of these results are doubtful; see the notes after them.", "values": {"magnetic_order": "ferromagnetic", "kind_of_order_is_decided_in_this_method": true, "net_moment_μB_per_formula_unit": 7.28, "magnetisation_T": 1.08, "site_moments_μB": {"Gd": 7.18, "Rh": -0.03}, "spin_polarisation_at_fermi_level_percent": -8, "list_of_orders": [{"order": "parallel spins", "energy_meV_per_magnetic_atom": 0}, {"order": "spins opposed in none of the Gd–Gd pairs at 3.11 Å and 2/3 at 5.42 Å", "energy_meV_per_magnetic_atom": 9.2}, {"order": "spins opposed in half of the Gd–Gd pairs at 3.11 Å and none at 5.42 Å", "energy_meV_per_magnetic_atom": 11.7}, {"order": "spins opposed in half of the Gd–Gd pairs at 3.11 Å and 2/3 at 5.42 Å", "energy_meV_per_magnetic_atom": 16.1}, {"order": "spins opposed in all of the Gd–Gd pairs at 3.11 Å and 2/3 at 5.42 Å", "energy_meV_per_magnetic_atom": 19.0}]}, "measured": ["Measured: saturation moment per atom 1.283 μB."], "structure": {"cell": {"a": 5.461, "c": 3.055}, "sites": [["Gd", "1a", 0, 0, 0], ["Rh", "3g", 0.5, 0, 0.5], ["B", "2c", "1/3", "2/3", 0]], "relaxed_in": "r²SCAN", "starting_structure": "a measured one from the Crystallography Open Database"}, "ground_state": {"method": "r²SCAN", "program": "dft", "energy_above_hull_meV_per_atom": 2}, "notes_on_the_results": {"notes": ["By their coarse meshes of k-points, the list's energies can be several meV off.", "The polarisation is averaged over about 0.1 eV, and is negative since it favours the minority spin.", "This is the lowest state found from six collinear starts. The list's distances and energies, per Gd, are from rougher runs with fewer k-points, on the structure to which parallel spins first relaxed. With the two compared states relaxed and with the full k-points, the best other state lies 8.6 meV per Gd higher. The list leaves out further states, from +23 up."]}}